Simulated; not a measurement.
{"material": "amorphous SiO₂/largely crystalline HfO₂ with an oxide layer of 75% Ge and 25% Ta", "family": "dipole layers between amorphous silica and largely crystalline hafnia", "design": {"dopant": "Ta", "codopant": "Ge", "share": 75}, "added_cations_1e14_per_cm2": {"Ge": 5.44, "Ta": 1.81}, "method": "Learned potentials made this structure. NEP89 quenched the two films, and PET-MAD relaxed them, and then, with every mass set to 25 u, melted the middle of the stack at 5000 K, held it at 3200 K for 4.5 ps, cooled it to 1400 K in 9 ps and then to 100 K, and relaxed it. r²SCAN at 500 eV (PAW, Γ point, dipole correction) then relaxed it for up to 12 steps, towards 0.12 eV/Å. Atoms tagged 0 stayed where the potentials put them, and those tagged 2 moved as one body. The undoped stacks' and crystalline oxides' values were calculated beforehand in the DFT code, with the same PAW files. A threshold shift is the vacuum step of a blank, which is the same stack with a layer of HfO₂, less this stack's.", "check_against_measurements": "This method missed its check: for six elements, differences between mean shifts were 0.32 V off, where 0.25 was allowed and predicting no change gives 0.44. That supports a large change's direction, and not its size. The other quantities are unchecked. No measured shift was compared for Ge.", "limits": "There is no silicon channel, gate metal or fixed charge, and the layer was put at the interface by hand. The potentials have no explicit long-range electrostatics. PET-MAD's energies favour large dipoles more than r²SCAN's do, so it probably exaggerates differences between layers. The slab's free faces can set its gap. The melt's height is fixed by an assumed volume for each oxide, which the added thickness mostly repeats.", "note": "This is one small glass. Its step scatters from glass to glass by 0.6 to 1.2 V, depending on the layer, so only the mean of many is a prediction. A state's shares are as the DFT code divides it among the atoms, and another division would give other shares.", "zero_of_the_shifts": "The blank only adds HfO₂ to HfO₂, which should shift nothing, yet its vacuum step lies 0.26 ± 0.05 V from that of the stack with no layer, for an unknown cause. So the zero of these shifts is unsure by about that much, and those from the blank were mostly more negative than the measured ones. This layer's mean shift is negative from the blank and positive from the stack with no layer, so the calculation doesn't show which way it moves a threshold.", "threshold_shift_of_all_cells_V": {"mean": -0.209, "standard_error": 0.072, "cells": 126, "mean_from_the_stack_with_no_layer": 0.06}, "r2SCAN": {"vacuum_step_hafnia_less_silica_eV": -1.963, "slab_gap_eV": 3.237, "highest_filled_state_shares": {"O": 0.95, "Si": 0.0, "Hf": 0.05, "Ge": 0.0, "Ta": 0.0}, "lowest_empty_state_shares": {"O": 0.54, "Si": 0.03, "Hf": 0.03, "Ge": 0.4, "Ta": 0.0}, "threshold_shift_V": 0.413, "largest_force_left_eV_per_angstrom": 4.233, "dopants": {"Ge": {"effective_coordination_number": 3.72, "oxygen_bond_angstrom": 1.777, "share_of_its_oxygens_on_Si": 0.55, "share_of_its_oxygens_on_Hf": 0.35}, "Ta": {"effective_coordination_number": 4.67, "oxygen_bond_angstrom": 1.935, "share_of_its_oxygens_on_Si": 0.18, "share_of_its_oxygens_on_Hf": 0.91}}, "Si_O_Si_bridges": 42, "oxygens_on_one_Si": 12, "O_O_bonds": 1}, "structure_from_the_learned_potentials": {"cell_angstrom": [10.5, 10.5, 30.0], "elements": "O O Si O O O O O O O Si O O O Si Si O O Si Si O O Si Si O O Si O Si Si O Si Si Si Si Si O Si Si O Si O Si O O O O O Si O O O O O O Si O O O O O O O Si O O Si O O O O O Hf O O Hf O O O O O Hf Hf Hf O Hf O O O O Hf O O O Hf O O Hf Hf O O O O O O O Hf O O O Hf Hf Hf O O O O O O O O Hf O O O Hf Hf Hf O Hf O Hf O O Hf O O O O Hf Hf Hf O O O O Ge O Ge O Ta O Ge O O O O O O O O Ta O O Ge Ge O Ge O", "tags": "0101110100101101000010010111110001110000000001010000111101111101111110002112122122111122222122111122112112122111211221212211211212222112112212211111111111111111111111111", "positions_angstrom": [[8.918, 8.432, 8.66], [2.496, 9.022, 12.002], [9.775, 1.052, 7.426], [7.943, 10.12, 10.379], [9.652, 8.218, 11.372], [5.801, 0.8, 11.435], [4.837, 8.443, 8.258], [5.192, 5.264, 16.419], [6.283, 1.078, 8.874], [0.777, 1.049, 6.839], [6.351, 7.887, 11.987], [5.702, 6.305, 5.829], [0.024, 0.486, 11.436], [4.906, 6.4, 10.195], [7.134, 6.383, 6.702], [2.466, 7.576, 12.667], [3.78, 4.45, 5.574], [2.109, 9.531, 5.714], [1.842, 8.138, 6.555], [5.511, 2.351, 8.228], [7.48, 5.522, 14.962], [2.535, 3.349, 7.528], [4.111, 5.93, 6.225], [8.089, 3.783, 10.728], [6.579, 3.515, 8.005], [1.009, 7.456, 13.312], [0.361, 1.566, 10.251], [4.16, 4.48, 11.892], [10.072, 8.117, 12.974], [8.524, 8.62, 10.231], [4.159, 5.885, 7.849], [8.142, 3.76, 7.727], [2.794, 3.078, 9.097], [9.78, 0.604, 12.896], [2.595, 4.834, 11.501], [9.08, 5.772, 14.795], [8.94, 2.442, 7.127], [2.239, 0.499, 6.412], [9.228, 8.556, 7.069], [8.087, 7.658, 6.3], [5.133, 6.892, 8.692], [8.111, 5.044, 6.702], [3.501, 2.99, 6.264], [4.367, 2.756, 9.297], [4.866, 2.257, 6.754], [10.463, 2.986, 10.866], [2.849, 6.98, 5.906], [6.577, 4.394, 10.834], [3.508, 9.333, 8.587], [3.264, 0.193, 7.693], [6.653, 6.576, 8.244], [2.259, 8.384, 8.124], [7.238, 7.709, 10.637], [10.069, 4.494, 14.302], [9.715, 5.76, 16.287], [3.808, 9.868, 11.576], [0.204, 7.961, 6.612], [2.392, 4.372, 9.966], [7.881, 2.18, 10.755], [5.976, 6.389, 12.48], [5.057, 8.825, 11.785], [10.306, 2.023, 13.491], [8.663, 4.085, 9.238], [6.984, 0.91, 10.356], [3.625, 10.01, 10.0], [8.845, 4.376, 12.052], [5.421, 5.362, 11.354], [1.864, 1.822, 9.636], [7.778, 9.938, 15.7], [9.102, 10.183, 6.817], [2.8, 1.732, 5.481], [9.939, 0.973, 9.046], [10.307, 8.03, 24.092], [4.883, 0.236, 20.698], [3.314, 5.282, 18.823], [6.806, 2.783, 24.094], [0.58, 2.885, 17.219], [1.56, 4.076, 24.466], [3.307, 1.307, 22.705], [3.02, 0.332, 18.932], [10.305, 9.282, 22.508], [3.307, 2.781, 24.092], [3.546, 4.399, 16.97], [8.688, 6.358, 18.939], [8.648, 10.381, 20.972], [4.888, 1.266, 18.853], [8.557, 1.637, 24.519], [3.307, 6.558, 22.707], [6.808, 6.557, 22.706], [8.555, 9.326, 24.466], [8.557, 5.445, 22.994], [10.079, 10.422, 18.787], [10.308, 6.56, 22.703], [1.556, 1.635, 24.517], [1.094, 1.312, 18.613], [7.29, 9.25, 19.045], [3.576, 0.711, 12.449], [8.323, 0.974, 19.373], [3.307, 8.031, 24.094], [5.056, 1.635, 24.518], [7.509, 4.511, 18.513], [10.343, 7.673, 18.658], [10.306, 1.309, 22.706], [7.473, 2.464, 20.356], [6.834, 6.394, 19.858], [5.057, 6.885, 24.518], [6.624, 9.376, 17.206], [6.806, 9.281, 22.51], [10.306, 4.032, 22.512], [4.731, 10.034, 17.349], [3.208, 9.273, 20.351], [0.004, 3.89, 20.409], [6.808, 8.03, 24.093], [1.596, 7.915, 20.585], [1.741, 5.631, 17.035], [5.053, 4.076, 24.467], [8.553, 4.077, 24.468], [2.986, 9.057, 15.579], [6.807, 1.308, 22.707], [5.092, 3.038, 19.825], [8.559, 6.885, 24.519], [5.057, 0.195, 22.994], [5.694, 7.915, 15.729], [1.412, 10.47, 20.856], [3.306, 4.031, 22.509], [3.41, 4.075, 20.39], [6.729, 8.199, 20.639], [1.556, 0.196, 22.991], [5.088, 5.135, 20.994], [5.056, 5.446, 22.994], [5.056, 9.325, 24.467], [8.555, 0.196, 22.994], [6.806, 4.03, 22.511], [3.725, 7.418, 13.703], [10.321, 9.039, 20.318], [1.555, 9.326, 24.465], [1.621, 5.251, 20.857], [8.805, 7.663, 20.63], [3.307, 9.28, 22.509], [10.307, 2.781, 24.094], [1.55, 6.606, 18.997], [1.556, 5.446, 22.994], [1.556, 6.885, 24.519], [2.719, 8.33, 18.353], [1.6, 0.322, 16.929], [7.443, 7.246, 17.328], [4.414, 8.654, 14.743], [7.283, 8.55, 13.127], [2.904, 9.72, 17.236], [2.533, 6.444, 11.529], [6.777, 4.239, 20.197], [1.532, 4.235, 12.546], [7.218, 10.005, 14.076], [4.779, 8.067, 20.476], [2.337, 3.919, 15.372], [8.644, 4.924, 20.844], [6.747, 0.942, 18.024], [3.874, 2.603, 17.627], [9.868, 2.298, 19.435], [10.066, 9.638, 13.57], [5.4, 10.13, 14.265], [0.684, 4.341, 16.121], [8.12, 0.695, 13.148], [10.422, 5.189, 18.936], [5.026, 1.688, 12.852], [6.503, 6.317, 16.166], [1.837, 2.802, 19.959], [10.377, 3.577, 12.592], [9.194, 7.06, 13.842]]}, "structure_after_r2SCAN": {"cell_angstrom": [10.5, 10.5, 30.0], "elements": "O O Si O O O O O O O Si O O O Si Si O O Si Si O O Si Si O O Si O Si Si O Si Si Si Si Si O Si Si O Si O Si O O O O O Si O O O O O O Si O O O O O O O Si O O Si O O O O O Hf O O Hf O O O O O Hf Hf Hf O Hf O O O O Hf O O O Hf O O Hf Hf O O O O O O O Hf O O O Hf Hf Hf O O O O O O O O Hf O O O Hf Hf Hf O Hf O Hf O O Hf O O O O Hf Hf Hf O O O O Ge O Ge O Ta O Ge O O O O O O O O Ta O O Ge Ge O Ge O", "tags": "0101110100101101000010010111110001110000000001010000111101111101111110002112122122111122222122111122112112122111211221212211211212222112112212211111111111111111111111111", "positions_angstrom": [[8.918, 8.432, 8.66], [2.4, 9.116, 12.013], [9.775, 1.052, 7.426], [7.949, 10.166, 10.407], [9.549, 8.212, 11.412], [5.804, 0.839, 11.458], [4.837, 8.443, 8.258], [4.899, 5.551, 16.292], [6.283, 1.078, 8.874], [0.777, 1.049, 6.839], [6.297, 7.972, 11.964], [5.702, 6.305, 5.829], [0.027, 0.507, 11.455], [4.882, 6.445, 10.21], [7.134, 6.383, 6.702], [2.359, 7.63, 12.603], [3.78, 4.45, 5.574], [2.109, 9.531, 5.714], [1.842, 8.138, 6.555], [5.511, 2.351, 8.228], [7.287, 5.604, 14.92], [2.535, 3.349, 7.528], [4.111, 5.93, 6.225], [8.057, 3.822, 10.724], [6.579, 3.515, 8.005], [0.927, 7.487, 13.288], [0.368, 1.582, 10.249], [4.104, 4.592, 11.933], [9.983, 8.177, 13.005], [8.481, 8.651, 10.213], [4.159, 5.885, 7.849], [8.142, 3.76, 7.727], [2.794, 3.078, 9.097], [9.776, 0.681, 12.895], [2.54, 4.908, 11.492], [8.928, 5.823, 14.85], [8.94, 2.442, 7.127], [2.239, 0.499, 6.412], [9.228, 8.556, 7.069], [8.087, 7.658, 6.3], [5.133, 6.892, 8.692], [8.111, 5.044, 6.702], [3.501, 2.99, 6.264], [4.367, 2.756, 9.297], [4.866, 2.257, 6.754], [10.492, 2.994, 10.899], [2.849, 6.98, 5.906], [6.545, 4.439, 10.867], [3.508, 9.333, 8.587], [3.264, 0.193, 7.693], [6.653, 6.576, 8.244], [2.259, 8.384, 8.124], [7.14, 7.804, 10.59], [9.953, 4.563, 14.362], [9.39, 5.711, 16.46], [3.731, 9.921, 11.565], [0.204, 7.961, 6.612], [2.378, 4.361, 9.988], [7.875, 2.213, 10.762], [5.944, 6.478, 12.488], [4.986, 8.92, 11.872], [10.32, 2.096, 13.514], [8.663, 4.085, 9.238], [6.985, 0.944, 10.351], [3.631, 10.014, 9.994], [8.84, 4.421, 12.041], [5.393, 5.425, 11.372], [1.879, 1.815, 9.635], [7.717, 10.027, 15.622], [9.102, 10.183, 6.817], [2.8, 1.732, 5.481], [9.939, 0.973, 9.046], [10.116, 8.181, 24.168], [5.049, 0.343, 20.756], [3.15, 5.532, 18.888], [6.616, 2.934, 24.17], [0.392, 3.012, 17.427], [1.369, 4.227, 24.542], [3.116, 1.458, 22.781], [3.038, 0.72, 19.419], [10.114, 9.433, 22.584], [3.116, 2.932, 24.168], [3.392, 4.608, 17.033], [8.514, 6.572, 18.624], [8.416, 10.449, 20.961], [4.866, 1.558, 19.001], [8.366, 1.788, 24.595], [3.116, 6.709, 22.783], [6.617, 6.708, 22.782], [8.364, 9.477, 24.542], [8.366, 5.596, 23.07], [9.98, 10.492, 18.799], [10.117, 6.711, 22.779], [1.365, 1.786, 24.593], [1.055, 1.416, 18.937], [7.291, 9.418, 18.894], [3.519, 0.784, 12.399], [8.222, 0.964, 19.262], [3.116, 8.182, 24.17], [4.866, 1.786, 24.594], [6.918, 4.976, 18.723], [10.097, 7.863, 18.766], [10.116, 1.46, 22.782], [6.966, 2.427, 19.938], [7.179, 7.019, 20.313], [4.867, 7.036, 24.594], [6.455, 9.633, 17.075], [6.615, 9.432, 22.586], [10.115, 4.183, 22.588], [4.535, 10.177, 17.558], [3.032, 9.362, 20.336], [-0.204, 4.042, 20.485], [6.617, 8.181, 24.169], [1.389, 8.115, 20.622], [1.514, 5.773, 17.121], [4.862, 4.227, 24.543], [8.363, 4.228, 24.544], [2.881, 9.107, 15.544], [6.616, 1.459, 22.782], [4.737, 3.092, 20.299], [8.368, 7.036, 24.595], [4.866, 0.346, 23.069], [5.541, 8.113, 15.641], [1.049, 10.656, 20.808], [3.116, 4.182, 22.584], [3.218, 4.353, 20.472], [6.303, 9.005, 20.616], [1.365, 0.347, 23.067], [5.084, 5.46, 20.942], [4.866, 5.597, 23.07], [4.865, 9.476, 24.543], [8.365, 0.347, 23.069], [6.616, 4.181, 22.586], [3.627, 7.497, 13.66], [10.157, 9.258, 20.411], [1.364, 9.477, 24.54], [1.394, 5.494, 20.914], [8.374, 7.581, 20.62], [3.116, 9.431, 22.585], [10.116, 2.932, 24.17], [1.34, 6.703, 19.052], [1.365, 5.597, 23.07], [1.365, 7.036, 24.594], [2.473, 8.497, 18.39], [1.738, 0.516, 17.216], [7.2, 7.364, 17.266], [4.304, 8.836, 14.568], [7.229, 8.669, 13.092], [2.837, 9.751, 17.162], [2.443, 6.525, 11.447], [6.57, 4.214, 20.373], [1.483, 4.37, 12.592], [7.135, 10.163, 13.986], [4.602, 8.3, 20.152], [2.184, 3.949, 15.544], [8.363, 4.776, 20.95], [6.624, 1.022, 17.852], [3.971, 2.92, 17.816], [9.686, 2.334, 19.727], [10.008, 9.702, 13.591], [5.316, 10.312, 14.297], [0.509, 4.374, 16.241], [8.117, 0.822, 13.118], [10.156, 5.374, 19.008], [4.951, 1.835, 12.724], [6.274, 6.506, 16.004], [1.659, 3.088, 20.071], [10.364, 3.638, 12.587], [9.128, 7.182, 14.0]]}, "run_times": ["melt and quench of 2 cells with the learned potential PET-MAD, 64 runs (169 atoms): 2,138 to 6,758 s each on 4 vCPUs (AMD EPYC, Intel Xeon).", "r²SCAN relaxation, 127 runs (169 atoms): 109 to 902 s each on 16 vCPUs (AMD EPYC, Intel Xeon).", "HSE06 single point, 4 runs (169 atoms): 449 to 876 s each on 16 vCPUs (AMD EPYC, Intel Xeon)."]}